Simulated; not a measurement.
{"formula": "VCr2", "space_group": "Cmcm", "property": "orbital make-up of the electronic states", "method": {"name": "r²SCAN, with Löwdin's projections of the states", "program": "our DFT code", "known_error": "In our tests on 61 crystals, our DFT code and VASP agreed within 0.05 eV on a centre and 1 point on a share nine times in ten, but another choice of orbitals often changes a share by 10 to 60% of itself, and typically moves a centre by 0.1 eV, or by 0.3 for an early metal's d and 0.7 for a metal's p."}, "notes": ["Our DFT code projects the states on free atoms' orbitals, made orthogonal by Löwdin's method, and our own script averages over energy, so counts and shares are approximate.", "A shell's centre is the mean energy of the middle 80% of its filled states, over all its element's atoms, and its marks are the means around their 10% and 90% points. Its count includes its share of the bonds, so a formally empty shell has one too.", "Energies are from the Fermi level, and states are counted down to −17 eV. A shell may have gaps between its marks, so its centre is a mean and needn't be a level. Weight in a distant band can pull a mark far out, and the centre too.", "Densities of states are of both spins, and are converged to about 5%, except beside narrow peaks and in dips. Those at the Fermi level are averaged over about 0.1 eV, so beside a steep edge they take in its tail.", "The rest of the states lies in shells that aren't named, such as most elements' outer s, or in no orbital, as between the atoms. Most metals' empty p shells aren't projected on, so their neighbours' counts and shares take in part of that weight.", "The remaining notes are on the crystal's structure and ground state.", "r²SCAN puts the magnetic metals Cr, Fe and Co too low in energy beside many of their compounds, so one that has been made can seem unstable, most of all where that element is among its competing phases.", "r²SCAN can give a metal moments that are too large, or that the real one lacks, and can choose the wrong order."], "values": {"filled_shells": {"V 3d": {"electrons_per_atom": 3.9, "centre_eV": -1.56, "lower_mark_eV": -3.2, "upper_mark_eV": -0.3}, "Cr 3d": {"electrons_per_atom": 5.1, "centre_eV": -1.82, "lower_mark_eV": -3.3, "upper_mark_eV": -0.6}}, "states_at_the_fermi_level_per_eV_per_atom": 0.68, "mean_states_per_eV_per_atom_in_ranges_from_the_fermi_level": {"−1.5 to 0 eV": 1.56, "−0.3 to 0 eV": 0.93, "0 to 0.3 eV": 0.52, "0 to 1.5 eV": 0.39}, "shares_at_the_fermi_level_percent": {"V 3d": 46, "Cr 3d": 36, "the rest": 18}, "states_at_the_fermi_level_per_eV_per_atom_of_its_element": {"V 3d": 0.94, "Cr 3d": 0.36}}, "structure": {"cell": {"a": 2.95, "b": 12.589, "c": 4.137}, "sites": [["V", "4c", 0, 0.0807, 0.25], ["Cr", "4c", 0, 0.4151, 0.25], ["Cr", "4c", 0, 0.7518, 0.25]], "relaxed_in": "r²SCAN", "starting_structure": "a calculated one from the Alexandria database"}, "ground_state": {"method": "r²SCAN", "program": "our DFT code", "energy_above_hull_meV_per_atom": 27, "magnetic_order": "antiferromagnetic"}, "notes_on_the_results": {"notes": ["Within 1.5 eV of the Fermi level the density of states, per eV and atom and averaged over about 0.1 eV, is highest (2.13) at −1.00 eV. It stays above half of that from −2.38 to −0.33 eV, which reaches beyond those 1.5 eV. Within 1.5 eV of the Fermi level it is lowest (0.17) at +0.90 eV."]}, "run_times": {"this_property": ["Our DFT code, r²SCAN single point with density of states (12 atoms, 324 k-points, 2,112-point k-mesh for the density of states, spin-polarised): 62 s on 16 vCPUs (AMD EPYC)."]}}